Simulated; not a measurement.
{"formula": "CdV2O6", "space_group": "C2/m", "property": "spin–orbit splittings at the band edges", "method": {"name": "r²SCAN with spin–orbit coupling", "program": "dft", "known_error": "In our tests on 11 semiconductors with no atom heavier than tellurium, r²SCAN's split-off energies were typically 5% under the measured ones (in Carrier and Wei, arXiv:cond-mat/0403409), while its gaps are usually too narrow, and its spin splittings have had only one test against measurement (Sakano et al., arXiv:1205.3005)."}, "notes": ["The bands, and so the gap, were made self-consistent with spin–orbit coupling, with no atom moved.", "The crystal has an inversion, which with time reversal keeps every level twofold, so no band's spins are split.", "Coordinates of k are in the reciprocal axes of the conventional cell.", "The remaining notes are on the crystal's structure and ground state.", "In our tests on thirteen oxides of pentavalent V, the gap in r²SCAN was from 13% narrower than the measured one to 30% wider, and more often wider."], "values": {"r²SCAN_gap_without_the_coupling_eV": 2.93, "r²SCAN_gap_with_the_coupling_eV": 2.92, "valence_top_at": "zone-boundary point k = (0.5, 0.5, 0)", "conduction_bottom_at": "zone-boundary point k = (0.5, 0.5, 0)", "valence_spin_splitting_meV": 0, "valence_spin_splitting_coefficient_α_eV_Å": 0, "conduction_spin_splitting_meV": 0, "conduction_spin_splitting_coefficient_α_eV_Å": 0}, "structure": {"cell": {"a": 9.895, "b": 3.593, "c": 7.074, "beta": 102.87}, "sites": [["Cd", "2a", 0, 0, 0], ["V", "4i", 0.2346, 0, 0.674], ["O", "4i", 0.0844, 0, 0.7325], ["O", "4i", 0.2477, 0, 0.3963], ["O", "4i", 0.3605, 0, 0.8777]], "relaxed_in": "r²SCAN", "starting_structure": "a calculated one from the Materials Project"}, "ground_state": {"method": "r²SCAN", "program": "dft", "energy_above_hull_meV_per_atom": 0, "magnetic_order": "none"}, "notes_on_the_results": {"notes": ["Without the coupling, neither edge is a threefold level that lies clear of the other bands, so no split-off energy is given."]}, "run_times": {"this_property": ["r²SCAN+SOC single point with band energies (9 atoms, 100 k-points, with a search for the band edges over many further k-points): 11 s on 16 vCPUs (AMD EPYC)."]}}